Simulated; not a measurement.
{"formula": "Y4MgGa12", "space_group": "Im-3m", "property": "orbital make-up of the electronic states", "method": {"name": "r²SCAN, with Löwdin's projections of the states", "program": "our DFT code", "known_error": "In our tests on 61 crystals, our DFT code and VASP agreed within 0.05 eV on a centre and 1 point on a share nine times in ten, but another choice of orbitals often changes a share by 10 to 60% of itself, and typically moves a centre by 0.1 eV, or by 0.3 for an early metal's d and 0.7 for a metal's p."}, "notes": ["Our DFT code projects the states on free atoms' orbitals, made orthogonal by Löwdin's method, and our own script averages over energy, so counts and shares are approximate.", "A shell's centre is the mean energy of the middle 80% of its filled states, over all its element's atoms, and its marks are the means around their 10% and 90% points. Its count includes its share of the bonds, so a formally empty shell has one too.", "Energies are from the Fermi level, and states are counted down to −17 eV. A shell may have gaps between its marks, so its centre is a mean and needn't be a level. Weight in a distant band can pull a mark far out, and the centre too.", "Densities of states are of both spins, and are converged to about 5%, except beside narrow peaks and in dips. Those at the Fermi level are averaged over about 0.1 eV, so beside a steep edge they take in its tail.", "The rest of the states lies in shells that aren't named, such as most elements' outer s, or in no orbital, as between the atoms. Most metals' empty p shells aren't projected on, so their neighbours' counts and shares take in part of that weight.", "The d shell of Y is wide enough to take in part of the neighbours' states, so its weight in the filled states and at the Fermi level can be too high."], "structure": {"cell": {"a": 8.706}, "sites": [["Y", "8c", 0.25, 0.25, 0.25], ["Mg", "2a", 0, 0, 0], ["Ga", "12d", 0.25, 0, 0.5], ["Ga", "12e", 0.316, 0, 0]], "relaxed_in": "r²SCAN", "starting_structure": "a calculated one from the Alexandria database"}, "values": {"filled_shells": {"Y 4d": {"electrons_per_atom": 2.2, "centre_eV": -2.59, "lower_mark_eV": -6.8, "upper_mark_eV": -0.5}, "Ga 4s": {"electrons_per_atom": 1.1, "centre_eV": -6.26, "lower_mark_eV": -10.0, "upper_mark_eV": -1.9}, "Ga 4p": {"electrons_per_atom": 2.1, "centre_eV": -3.38, "lower_mark_eV": -8.2, "upper_mark_eV": -0.8}}, "states_at_the_fermi_level_per_eV_per_atom": 0.43, "mean_states_per_eV_per_atom_in_ranges_from_the_fermi_level": {"−1.5 to 0 eV": 0.43, "−0.3 to 0 eV": 0.35, "0 to 0.3 eV": 0.37, "0 to 1.5 eV": 0.35}, "shares_at_the_fermi_level_percent": {"Ga 4p": 49, "Y 4d": 37, "Ga 4s": 11, "the rest": 3}, "states_at_the_fermi_level_per_eV_per_atom_of_its_element": {"Y 4d": 0.67, "Ga 4s": 0.067, "Ga 4p": 0.3}}, "ground_state": {"method": "r²SCAN", "program": "our DFT code", "energy_above_hull_meV_per_atom": 46, "magnetic_order": "none"}, "notes_on_the_results": {"notes": ["Within 1.5 eV of the Fermi level the density of states, per eV and atom and averaged over about 0.1 eV, is highest (0.59) at −1.15 eV. It stays above half of that from −1.93 to +0.68 eV, which reaches beyond those 1.5 eV. Within 1.5 eV of the Fermi level it is lowest (0.27) at +0.75 eV."]}, "run_times": {"this_property": ["Our DFT code, r²SCAN single point with density of states (17 atoms, 6×6×6 k-mesh, 11×11×11 k-mesh for the density of states): 22 s on 16 vCPUs (AMD EPYC)."]}}